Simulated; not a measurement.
{"formula": "CaPtO3", "space_group": "Cmcm", "property": "relaxed structure and ground state", "method": {"name": "r²SCAN0", "program": "dft", "in_general": "The crystal is relaxed with density functional theory in a plane-wave PAW code, using r²SCAN0, a hybrid of r²SCAN with a quarter of exact exchange, with spin. DFT starts from a learned potential's guess (PET-MAD or PET-OMat) where that lies near the starting structure, and from the starting structure too where the guess goes far. A few collinear magnetic orders are tried wherever a moment survives, and the relaxation keeps the starting symmetry unless such an order lowers it. All this is at 0 K, for perfectly ordered crystals, without zero-point energy, spin–orbit coupling, a Hubbard U or long-range dispersion forces. Here r²SCAN relaxes each crystal first and searches its magnetic orders. r²SCAN0 then relaxes it again on a coarser k-mesh, and its energy is corrected to the usual mesh by the change that r²SCAN shows between the two. In HSE06, where we tested it, that leaves an error of about 2 meV per atom in an insulator, and up to 20 in a metal. Where both functionals give a crystal no moments and a gap of over 0.15 eV, and r²SCAN shows that the coarser mesh displaces its structure, that is corrected in the same way.", "caveats": ["Here k is in the reciprocal axes of the conventional cell. r²SCAN0 is meant for wide gaps. In our tests, those that it put under 5 eV were 0.8 eV too wide on average."]}, "caution": "Some of these results are doubtful; see the notes after them.", "values": {"volume_Å3_per_atom": 11.17, "density_g_per_cm3": 8.42, "band_gap_eV": 4.26, "least_direct_gap_eV": 4.34, "magnetic_order": "none"}, "structure": {"cell": {"a": 3.101, "b": 9.883, "c": 7.286}, "sites": [["Ca", "4c", 0, 0.2502, 0.25], ["Pt", "4a", 0, 0, 0], ["O", "4c", 0, 0.9187, 0.25], ["O", "8f", 0, 0.3735, 0.5481]], "relaxed_in": "r²SCAN0", "starting_structure": "a measured one from the Crystallography Open Database", "before_relaxation": {"space_group": "Cmcm", "cell": {"a": 3.126, "b": 9.92, "c": 7.351}, "sites": [["Ca", "4c", 0, 0.25, 0.25], ["Pt", "4a", 0, 0, 0], ["O", "4c", 0, 0.9253, 0.25], ["O", "8f", 0, 0.377, 0.5451]]}}, "measured": ["Measured at an unlisted temperature: a = 3.126 Å, b = 9.920 Å and c = 7.351 Å (Ohgushi et al., Physics and Chemistry of Minerals, 2008; COD 9010961). That crystal was made under high pressure. The relaxed volume is 2.0% smaller. In the measured cell, the relaxed fractional coordinates put every atom within 0.07 Å of its measured place."], "notes_on_the_results": {"notes": ["Relaxed CaPtO₃: space group Cmcm, 10 atoms in the primitive cell, 11.17 Å³ per atom, 8.42 g/cm³", "Neighbours: Ca has 8 O (2 at 2.28, 4 at 2.46 and 2 at 2.49 Å) [1 more O at 3.28 Å]. Pt has 6 O (2 at 1.99 and 4 at 2.02 Å) [PtO₆ octahedron, angles 80 to 100°]. O1 has 2 Pt at 1.99 Å (132° apart) and 2 Ca at 2.28 Å. O2 has 2 Pt at 2.02 Å (100° apart) and 3 Ca (2 at 2.46 and 1 at 2.49 Å). The shortest Ca–Pt distance is 3.07 Å, Ca–Ca 3.10 Å and Pt–Pt 3.10 Å.", "Formation energy: −1.796 eV per atom, from fcc Ca (space group Fm-3m), fcc Pt (space group Fm-3m; taken without spin, since in our test a weakly magnetic state that lay 0.09 eV per atom lower on a coarse k-mesh couldn't be kept through a relaxation) and O₂ molecules.", "Magnetism: no moments.", "r²SCAN had relaxed the crystal to 11.42 Å³ per atom.", "Band gap (r²SCAN0): 4.26 eV, indirect, from a point near k = (0, 0.44, 0) to a point near k = (0.34, 1, 0.3). The least direct gap is 4.34 eV, at the zone-boundary point k = (0, 1, 0). On this structure r²SCAN's gap is 1.78 eV, and its least direct gap is 1.88 eV. Here k is in the reciprocal axes of the conventional cell. r²SCAN0 is meant for wide gaps. In our tests, those that it put under 5 eV were 0.8 eV too wide on average."], "on_the_method": {"caveats": ["Formation energy: −1.796 eV per atom, from fcc Ca (space group Fm-3m), fcc Pt (space group Fm-3m; taken without spin, since in our test a weakly magnetic state that lay 0.09 eV per atom lower on a coarse k-mesh couldn't be kept through a relaxation) and O₂ molecules."]}}, "run_times": {"this_calculation": ["r²SCAN single point, 4 runs (10 atoms): from 3 s (48 k-points) to 12 s (400 k-points) on 4 vCPUs (AMD EPYC), summing to 34 s.", "r²SCAN relaxation (10 atoms, 96 k-points, 6 steps): 10 s on 4 vCPUs (AMD EPYC).", "r²SCAN0 relaxation (10 atoms, 48 k-points, 6 steps): 27 s on 16 vCPUs (AMD EPYC).", "r²SCAN single point with band energies, 2 runs (10 atoms, 96 k-points): 5 s (bands at 31 k-points) and 7 s (bands at 101 k-points) on 4 vCPUs (AMD EPYC).", "r²SCAN0 single point with band energies (10 atoms, 96 k-points, bands at 4 k-points): 20 s on 16 vCPUs (Intel Xeon).", "Together these used 16 vCPU-minutes."]}}